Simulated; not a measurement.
{"formula": "Ca6Zn16N", "space_group": "Im-3m", "property": "relaxed structure and formation energy", "method": {"name": "r²SCAN", "program": "dft", "known_error": "On alloys and other crystals with few anions or none in our tests, it missed measured formation enthalpies by 0.05 eV per atom and volumes by 1.5% on average. Its competing phases and elements may have used any of our builds. Put on one zero, their energies agreed within 0.13 meV per atom in nine of ten, but about one magnetic run in fifty ended in another state."}, "notes": ["A learned potential took the relaxation's first steps, and DFT finished it. No distortion of lower symmetry was looked for, except any that an order of spins or orbitals brings, so the crystal may be unstable against one.", "The hull is built from a list of measured and predicted phases of these elements, in the same method. Most of those were relaxed by a learned potential and then loosely by DFT, which in a few left the potential's cell as it was.", "The states at the Fermi level are averaged over about 0.1 eV.", "A label such as Zn1 counts that element's sites, in the structure's order.", "The formation energy is relative to fcc Ca, hcp Zn and N₂ molecules.", "Our list of phases has no other structure of this formula, so none was compared."], "structure": {"cell": {"a": 9.352}, "sites": [["Ca", "12e", 0.2561, 0, 0], ["Zn", "8c", 0.25, 0.25, 0.25], ["Zn", "24h", 0, 0.3377, 0.3377], ["N", "2a", 0, 0, 0]], "relaxed_in": "r²SCAN", "before_relaxation": {"source": "a guess, made by putting other elements into another crystal's structure, and relaxing or resizing it with learned potentials", "space_group": "Im-3m", "cell": {"a": 9.368}, "sites": [["Ca", "12e", 0.2578, 0, 0], ["Zn", "8c", 0.25, 0.25, 0.25], ["Zn", "24h", 0, 0.3352, 0.3352], ["N", "2a", 0, 0, 0]]}}, "values": {"formation_energy_eV_per_atom": -0.344, "energy_above_hull_meV_per_atom": 11, "cohesive_energy_eV_per_atom": 2.12, "band_gap_eV": 0.0, "states_at_fermi_level_per_eV_per_atom": 0.58, "unenhanced_sommerfeld_coefficient_mJ_per_K2_per_mol_of_atoms": 1.37, "density_g_per_cm3": 5.28, "volume_Å3_per_atom": 17.78, "magnetic_order": "none", "dimensions_of_bonding": 3, "is_polar": false, "nearest_neighbours_Å": {"Ca–N": 2.39, "Zn–Zn": 2.61}, "neighbours": {"Ca": "1 N at 2.39 Å and 12 Zn (4 at 3.13, 4 at 3.25 and 4 at 3.31 Å)", "Zn1": "6 Zn at 2.61 Å and 6 Ca at 3.31 Å [icosahedron]", "Zn2": "8 Zn (2 at 2.61, 4 at 2.70 and 2 at 3.04 Å) and 4 Ca (2 at 3.13 and 2 at 3.25 Å)", "N": "6 Ca at 2.39 Å [NCa₆ octahedron]"}, "shortest_distances_of_other_pairs_Å": {"Ca–Ca": 3.39}, "lowest_mixture_of_other_formulas": [{"formula": "CaZn5", "space_group": "P6/mmm", "share_of_atoms": 0.696, "formation_energy_eV_per_atom": -0.263, "structure_is_from": "the Materials Project"}, {"formula": "CaZn2", "space_group": "Imma", "share_of_atoms": 0.174, "formation_energy_eV_per_atom": -0.318, "structure_is_from": "the Materials Project"}, {"formula": "Ca2N", "space_group": "R-3m", "share_of_atoms": 0.13, "formation_energy_eV_per_atom": -0.897, "structure_is_from": "the Materials Project"}], "energy_above_that_mixture_meV_per_atom": 11}, "notes_on_the_results": {"notes": ["The relaxed crystal is itself among the listed phases, one built by analogy with a form of Ca₆Ag₁₆N.", "No lower state came from starting with parallel spins."]}, "run_times": {"relaxation_and_ground_state": ["The learned potential PET-MAD, first guess at the structure, which DFT may not use (23 atoms): 10 s on 4 vCPUs (AMD EPYC).", "r²SCAN single point, 3 runs (23 atoms): from 11 s (5×5×5 k-mesh, light settings) to 32 s (3×3×3 k-mesh, spin-polarised) on 4 vCPUs (AMD EPYC), summing to 63 s.", "r²SCAN single point, 2 runs (23 atoms, 5×5×5 k-mesh, spin-polarised, light settings): 9 to 17 s each on 16 vCPUs (AMD EPYC).", "r²SCAN relaxation (23 atoms, 5×5×5 k-mesh, 5 steps): 15 s on 16 vCPUs (AMD EPYC).", "r²SCAN single point with band energies (23 atoms, 5×5×5 k-mesh, bands at 29 k-points): 13 s on 16 vCPUs (AMD EPYC).", "Together these used 19 vCPU-minutes."]}}